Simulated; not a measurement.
{"formula": "Mn2O(BO3)", "space_group": "P2_1/c", "property": "surface energy and band edges", "of": {"face": "(1 2 -1)", "termination": "O, with O at 0.13 Å, O at 0.25 Å and 2 O at 0.40 Å beneath it as cut"}, "method": {"name": "r²SCAN+U (U = 1.7 eV on Mn) on a slab, with HSE06 for the band edges that are marked so", "program": "dft", "known_error": "Magnets with a gap are untested, and on ten faces of other crystals ionisation energies were on average 0.8 eV too low in r²SCAN and 0.4 eV off in HSE06, and up to 1.7 and 1.1 too low. No slab in those tests had a U."}, "notes": ["The slab was started in the crystal's magnetic order, and no other was tried at the face.", "The band edges are the crystal's own, and leave out the face's states in the gap.", "The moments are sizes, for each element's outermost atoms, however deep those lie. Each is within a sphere whose radius is about 0.4 of its atom's shortest bond, so a change in that bond at the face changes the value by that alone.", "The cut breaks 14.9 Mn–O (1.93 to 2.42 Å) bonds per nm², for the two new faces together.", "The slab is bare and stoichiometric. A learned potential (PET-OMat) chose its cut and starting positions, from which r²SCAN+U relaxed it, with its middle held. A reconstruction may have been missed.", "The remaining notes are on the crystal's structure and ground state.", "In our tests on oxides, the gap in r²SCAN with a U missed measured ones by 0.5 eV on average, and was about as often too wide as too narrow.", "r²SCAN+U can choose the wrong magnetic order, or give one to a crystal that really has none."], "caution": "Some of these results are doubtful; see the notes after them.", "structure": {"cell": {"a": 3.262, "b": 9.521, "c": 9.802, "beta": 108.5}, "sites": [["Mn", "4e", 0.1038, 0.0975, 0.3256], ["Mn", "4e", 0.28, 0.616, 0.5601], ["B", "4e", 0.44, 0.1713, 0.6354], ["O", "4e", 0.1053, 0.5115, 0.3869], ["O", "4e", 0.3673, 0.2458, 0.5082], ["O", "4e", 0.3549, 0.0322, 0.6287], ["O", "4e", 0.408, 0.7389, 0.7324]], "relaxed_in": "r²SCAN+U (U = 1.7 eV on Mn)", "starting_structure": "a calculated one from the Materials Project", "slab": {"atoms": 168, "thickness_A": 16.1, "surface_cell": {"a": 9.3, "b": 11.54, "gamma": 90.5}}}, "values": {"surface_energy_J_per_m2": 0.63, "ionisation_energy_eV": 5.34, "electron_affinity_eV": 4.01, "ionisation_energy_hse06_eV": 5.89, "electron_affinity_hse06_eV": 3.38, "gap_at_face_eV": 1.09, "empty_surface_states_below_conduction_bottom_eV": 0.23, "tensile_surface_stress_averaged_over_directions_N_per_m": 2.4, "outer_atoms_move_out_from_slab_middle_A": {"O": -0.44}, "moment_within_spheres_of_topmost_atoms_μB": {"Mn": 4.18}, "their_moment_within_spheres_in_the_crystal_μB": {"Mn": 4.16}}, "ground_state": {"method": "r²SCAN+U", "program": "dft", "energy_above_hull_meV_per_atom": 0, "magnetic_order": "antiferromagnetic"}, "notes_on_the_results": {"notes": ["In HSE06 the crystal and the slab may have their open shells in different states, so its band edges are less sure.", "In the slab's middle, the orbitals that have a U started from the crystal's own filling. Near its faces they went on from a thinner slab's, which had started from that too. The free atoms were slightly shaken. Some or all of the outer Mn ions ended in another filling than the crystal's. The outer ions' other fillings weren't searched, and one may lie lower."]}, "run_times": {"this_property": ["The learned potential PET-OMat, first guess at the structure, which DFT may not use (28 atoms): 15 s on 4 vCPUs (AMD EPYC).", "The learned potential PET-OMat, screening and relaxations of candidate slabs, 6 runs: from 9 s (at most 96 atoms) to 13 min (at most 200 atoms, 10 faces) on 16 vCPUs (AMD EPYC), summing to 30 min.", "r²SCAN+U relaxation in a fixed cell, 13 runs (spin-polarised): from 41 s (28 atoms, 48 k-points, 6 steps) to 16 min (168 atoms, 9 k-points, cell with vacuum, 8 steps) on 16 vCPUs (AMD EPYC), summing to 67 min.", "r²SCAN+U single point, 17 runs (spin-polarised): from 19 s (28 atoms, 72 k-points) to 8.0 min (168 atoms, 12 k-points, cell with vacuum) on 16 vCPUs (AMD EPYC), summing to 43 min.", "r²SCAN+U single point with band energies, 5 runs (spin-polarised): from 14 s (28 atoms, 45 k-points, bands at 1 k-point) to 14 min (168 atoms, 12 k-points, bands at 14 k-points, cell with vacuum) on 16 vCPUs (AMD EPYC), summing to 51 min.", "HSE06 single point with band energies (28 atoms, 45 k-points, bands at 4 k-points, spin-polarised): 2.1 min on 16 vCPUs (Intel Xeon).", "HSE06 single point, 4 runs (112 atoms, 4 k-points, spin-polarised, cell with vacuum): 2.1 to 3.4 h each on 32 vCPUs, summing to 11 h.", "Together these used 393 vCPU-hours.", "These runs were for 4 cuts of its faces together."]}}